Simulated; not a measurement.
{"formula": "CsEu(SO4)2", "space_group": "P-3", "property": "Bader charges", "method": {"name": "r²SCAN, with Bader's analysis of the density", "program": "our DFT code", "known_error": "In our tests on over 100 crystals, our DFT code's and VASP's mean charges of an element differed by 0.01 e in the median, and by about 0.3 e at most, in perchlorates, where our DFT code's match a calculation with all the electrons."}, "notes": ["A Bader charge is not an oxidation state: in a salt it's usually smaller, and in an alloy it also counts how the atoms share the space.", "Our own script averages the atoms' charges, and gives any maximum of the density on a bond between two like atoms of a non-metal or metalloid to those atoms.", "The remaining notes are on the crystal's structure and ground state.", "r²SCAN puts Eu's filled 4f levels too high, which narrows the gap of a compound of divalent Eu or closes it, and its volume can be 5% too small. It also binds trivalent Eu too weakly, by about 0.6 eV for each Eu atom beyond its usual error, in our test against measurement.", "Beside the open 4f shell of trivalent Ce, Eu or Yb, the gap in r²SCAN usually opens at the 4f levels, and was 4 to 8 times too narrow in our tests on five oxides.", "r²SCAN can choose the wrong magnetic order, or give one to a crystal that really has none."], "caution": "The crystal's structure or ground state is in some doubt; see the notes after the results.", "values": {"mean_charges_e": {"Cs": 0.93, "Eu": 2.25, "S": 4.1, "O": -1.42}, "mean_basin_volumes_Å3": {"Cs": 37.0, "Eu": 15.8, "S": 3.6, "O": 18.0}}, "structure": {"cell": {"a": 5.382, "c": 8.744}, "sites": [["Cs", "1a", 0, 0, 0], ["Eu", "1b", 0, 0, 0.5], ["S", "2d", "1/3", "2/3", 0.2803], ["O", "2d", "1/3", "2/3", 0.1144], ["O", "6g", 0.1115, 0.3821, 0.3401]], "relaxed_in": "r²SCAN", "starting_structure": "a guess, made by putting other elements into another crystal's structure, and relaxing or resizing it with learned potentials"}, "ground_state": {"method": "r²SCAN", "program": "our DFT code", "energy_above_hull_meV_per_atom": 0, "magnetic_order": "ferromagnetic", "kind_of_order_is_decided_in_this_method": false}, "notes_on_the_results": {"notes": ["The basins leave out 7% of the cell, where the density is under 0.001 electrons per bohr³.", "The remaining notes are on the crystal's structure and ground state.", "Its Eu has a moment of about 6 μB, which marks it as trivalent, or nearly so. The real trivalent ion has no moment in its ground state, since its orbital moment, which is left out here, cancels its spin. r²SCAN also puts its one empty majority-spin 4f level at or just above the Fermi level, which closes any real gap or makes it far too narrow.", "The magnetic order is undecided, since the lowest states are too close to rank with confidence."]}, "run_times": {"this_property": ["Our DFT code, r²SCAN single point with Bader charges (12 atoms, 192 k-points, spin-polarised): 22 s on 16 vCPUs (Intel Xeon)."]}}